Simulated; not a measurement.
{"formula": "C14H28Eu2N4O24", "space_group": "P-1", "property": "orbital make-up of the electronic states", "method": {"name": "r²SCAN+rVV10, with Löwdin's projections of the states", "program": "our DFT code", "known_error": "In our tests on 61 crystals, our DFT code and VASP agreed within 0.05 eV on a centre and 1 point on a share nine times in ten, but another choice of orbitals often changes a share by 10 to 60% of itself, and typically moves a centre by 0.1 eV, or by 0.3 for an early metal's d and 0.7 for a metal's p."}, "notes": ["Our DFT code projects the states on free atoms' orbitals, made orthogonal by Löwdin's method, and our own script averages over energy, so counts and shares are approximate.", "A shell's centre is the mean energy of the middle 80% of its filled states, over all its element's atoms, and its marks are the means around their 10% and 90% points. Its count includes its share of the bonds, so a formally empty shell has one too.", "What a shell has below the lowest energy that is counted, as in the 2s bands of N, O and F, is left out, so its count can be short.", "Energies are from the valence-band top, and states are counted down to −12 eV. A shell may have gaps between its marks, so its centre is a mean and needn't be a level. Weight in a distant band can pull a mark far out, and the centre too.", "The shares of the highest filled and the lowest empty state are means over any states that are degenerate with them. Those within 0.3 eV can differ, since a flatter band nearby can outweigh that state.", "The rest of the states lies in shells that aren't named, such as most elements' outer s, or in no orbital, as between the atoms. Most metals' empty p shells aren't projected on, so their neighbours' counts and shares take in part of that weight.", "The d shell of Eu is wide enough to take in part of the neighbours' states, so its weight in the filled states can be too high.", "These states are calculated without spin–orbit coupling, which would split Eu 4f.", "The remaining notes are on the crystal's structure and ground state.", "r²SCAN puts Eu's filled 4f levels too high, which narrows the gap of a compound of divalent Eu or closes it, and its volume can be 5% too small. It also binds trivalent Eu too weakly, by about 0.6 eV for each Eu atom beyond its usual error, in our test against measurement.", "Beside the open 4f shell of trivalent Ce, Eu or Yb, the gap in r²SCAN+rVV10 usually opens at the 4f levels, and was 4 to 8 times too narrow in our tests on five oxides.", "r²SCAN+rVV10 can choose the wrong magnetic order, or give one to a crystal that really has none."], "caution": "The crystal's structure or ground state is in some doubt; see the notes after the results.", "structure": {"cell": {"a": 5.982, "b": 9.302, "c": 13.443, "alpha": 67.9, "beta": 80.92, "gamma": 76.39}, "sites": [["N", "2i", 0.0557, 0.1465, 0.4423], ["N", "2i", 0.4029, 0.4641, 0.105], ["H", "2i", 0.0234, 0.9954, 0.1262], ["H", "2i", 0.1006, 0.2283, 0.1474], ["H", "2i", 0.011, 0.1766, 0.812], ["H", "2i", 0.3057, 0.1271, 0.2167], ["H", "2i", 0.3112, 0.7153, 0.8533], ["H", "2i", 0.3385, 0.0715, 0.5324], ["H", "2i", 0.405, 0.8429, 0.3399], ["H", "2i", 0.3856, 0.6491, 0.325], ["H", "2i", 0.5155, 1.0614, 0.8403], ["H", "2i", 0.3766, 0.1746, 0.9587], ["H", "2i", 0.4624, 0.7423, 0.1383], ["H", "2i", 0.6752, 0.9687, 0.2121], ["H", "2i", 0.4323, 0.4696, 0.7204], ["H", "2i", 0.494, 0.7082, 0.4436], ["Eu", "2i", 0.1645, 0.4052, 0.296], ["C", "2i", 0.0655, 0.6711, 0.0521], ["C", "2i", 0.1048, 0.4431, 0.5293], ["C", "2i", 0.1323, 0.8919, 0.5746], ["C", "2i", 0.1876, 0.0398, 0.5174], ["C", "2i", 0.2964, 0.5815, 0.0237], ["C", "2i", 0.2873, 0.7631, 0.6526], ["C", "2i", 0.395, 0.6178, 0.9185], ["O", "2i", -0.001, 0.3673, 0.8487], ["O", "2i", 0.0302, 0.0743, 0.8047], ["O", "2i", 0.0478, 0.2254, 0.0219], ["O", "2i", 0.1117, 0.424, 0.6258], ["O", "2i", 0.1664, 0.2114, 0.2138], ["O", "2i", 0.2167, 0.6347, 0.701], ["O", "2i", 0.2548, 0.378, 0.4745], ["O", "2i", 0.3586, 0.7539, 0.4018], ["O", "2i", 0.4113, 0.595, 0.271], ["O", "2i", 0.5067, 0.976, 0.2165], ["O", "2i", 0.4782, 0.7871, 0.663], ["O", "2i", 0.4669, 0.8382, 0.0748]], "relaxed_in": "r²SCAN+rVV10", "starting_structure": "a measured one from the Crystallography Open Database"}, "values": {"filled_shells": {"N 2p": {"electrons_per_atom": 3.4, "centre_eV": -3.94, "lower_mark_eV": -8.6, "upper_mark_eV": -1.0}, "H 1s": {"electrons_per_atom": 0.4, "centre_eV": -6.18, "lower_mark_eV": -7.8, "upper_mark_eV": -3.3}, "Eu 5d": {"electrons_per_atom": 1.2, "centre_eV": -3.6, "lower_mark_eV": -7.2, "upper_mark_eV": -0.8}, "Eu 4f": {"electrons_per_atom": 6.1, "centre_eV": -0.82, "lower_mark_eV": -1.5, "upper_mark_eV": -0.2}, "C 2p": {"electrons_per_atom": 2.2, "centre_eV": -5.43, "lower_mark_eV": -9.6, "upper_mark_eV": -1.1}, "O 2p": {"electrons_per_atom": 4.8, "centre_eV": -3.08, "lower_mark_eV": -6.8, "upper_mark_eV": -0.7}}, "shares_within_0.3_eV_of_the_valence_band_top_percent": {"Eu 4f": 47, "O 2p": 37, "C 2p": 5, "N 2p": 5, "Eu 5d": 1, "H 1s": 1, "the rest": 4}, "shares_within_0.3_eV_of_the_conduction_band_bottom_percent": {"Eu 4f": 88, "O 2p": 9, "N 2p": 1, "Eu 5d": 1, "the rest": 1}, "shares_of_the_highest_filled_state_percent": {"O 2p": 74, "C 2p": 10, "Eu 4f": 3, "N 2p": 3, "Eu 5d": 1, "H 1s": 1, "the rest": 8}, "shares_of_the_lowest_empty_state_percent": {"Eu 4f": 88, "O 2p": 9, "N 2p": 1, "Eu 5d": 1, "the rest": 1}}, "ground_state": {"method": "r²SCAN+rVV10", "program": "our DFT code", "energy_above_hull_meV_per_atom": 112, "magnetic_order": "antiferromagnetic", "kind_of_order_is_decided_in_this_method": false}, "notes_on_the_results": {"notes": ["The remaining notes are on the crystal's structure and ground state.", "The crystal's relaxation moved far from the starting structure.", "Its volume ends 8% smaller and its cell's b ends 7% shorter than in the measured structure from which it began.", "Its Eu has a moment of about 6 μB, which marks it as trivalent, or nearly so. The real trivalent ion has no moment in its ground state, since its orbital moment, which is left out here, cancels its spin. r²SCAN+rVV10 also puts its one empty majority-spin 4f level at or just above the Fermi level, which closes any real gap or makes it far too narrow.", "The magnetic order is undecided, since the lowest states are too close to rank with confidence.", "The gap depends on the order: in r²SCAN+rVV10 and on the same k-points, another state, with a net moment of 6.0 μB per formula unit, has a gap that is 0.06 eV narrower."]}, "run_times": {"this_property": ["Our DFT code, r²SCAN+rVV10 single point with density of states (72 atoms, 60 k-points, 350-point k-mesh for the density of states, spin-polarised): 25 min on 16 vCPUs (AMD EPYC)."]}}